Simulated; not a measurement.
{"formula": "Ba2ZrTiO6", "space_group": "Fm-3m", "property": "thermal expansion", "method": {"name": "the quasi-harmonic approximation to first order (Grüneisen's relation), by finite displacements in r²SCAN", "program": "The DFT code for the forces and stresses, with our own scripts for the phonons and their sums", "known_error": "In our test of r²SCAN on 31 insulators without moments, mostly simple and all bonded in three dimensions, the mean coefficient near 300 K was typically 9% from the measured one, and nine in ten were within 20%."}, "notes": ["The phonons are frozen waves at 2 special wavevectors, in supercells of up to 40 atoms, with the crystal pulled and pushed by up to 0.8%.", "The modes and the stiffness are kept as at 0 K, so above 300 K a real crystal's coefficient usually rises further than these do.", "The full quasi-harmonic approximation, which lets the crystal soften as it swells, tends to overshoot in insulators. Here the full approximation takes each frequency as a straight line in the strain. In our test on seven cubic crystals, a fifth to a third of its rise over the first-order value came from that simplification.", "In our test, a finer set of wavevectors typically moved the Grüneisen parameter of a group of modes by under 0.1, but by up to 0.4, and its mean frequency by up to 6%.", "The listed modes are at the volume of 0 K, and their Grüneisen parameters are for pressure from all sides. A single mode's is less sure than a group's, above all at a low frequency.", "Left out are defects, melting and other changes of phase, and any anharmonicity beyond the modes' shift with strain.", "A mean coefficient is over the directions, and at one temperature unless a range is named. The bulk moduli are Reuss's bound. Those at 0 and 300 K are the static lattice's at those temperatures' volumes, so they have only the softening that comes from swelling. The modes are grouped by frequency, and their Grüneisen parameters are weighted by heat capacity. Those, the thermal pressures and any compliances are at the volume of 0 K with zero-point motion, and the mean coefficient is the thermal pressure over three times the modulus there.", "Wavevectors q are in the reciprocal axes of the conventional cell.", "The remaining notes are on the crystal's structure and ground state.", "The gap in r²SCAN is typically 20 to 30% too narrow, by our tests."], "structure": {"cell": {"a": 8.191}, "sites": [["Ba", "8c", 0.25, 0.25, 0.25], ["Zr", "4a", 0, 0, 0], ["Ti", "4b", 0.5, 0.5, 0.5], ["O", "24e", 0.2573, 0, 0]], "relaxed_in": "r²SCAN", "starting_structure": "a calculated one from the Open Quantum Materials Database"}, "values": {"mean_linear_expansion_at_300_K_1e-6_per_K": 11.2, "mean_linear_expansion_by_temperature_1e-6_per_K": {"100 K": 6.6, "200 K": 9.8, "300 K": 11.2, "400 K": 11.8, "500 K": 12.2, "700 K": 12.5, "1000 K": 12.7, "1300 K": 12.8}, "mean_linear_expansion_from_300_to_1000_K_1e-6_per_K": 12.3, "fully_quasi_harmonic_expansion_at_300_K_1e-6_per_K": 12.3, "mean_gruneisen_parameter_at_300_K": 2.27, "mean_frequency_by_third_of_the_modes_cm-1": {"lowest": 125, "middle": 267, "highest": 490}, "gruneisen_parameter_by_third_of_the_modes": {"lowest": 3.4, "middle": 1.5, "highest": 1.6}, "part_of_mean_expansion_by_third_of_the_modes_1e-6_per_K": {"lowest": 6.5, "middle": 2.7, "highest": 2.1}, "thermal_pressure_at_300_K_MPa_per_K": 5.6, "zero_point_swelling_percent_of_volume": 0.67, "volume_at_300_K_Å3_per_atom": 13.92, "density_at_300_K_g_per_cm3": 6.08, "static_bulk_modulus_GPa": 172, "bulk_modulus_at_0_K_GPa": 168, "bulk_modulus_at_300_K_GPa": 164, "heat_capacity_at_constant_pressure_at_300_K_J_per_K_mol_atoms": 21.1, "specific_heat_at_300_K_J_per_g_K": 0.415, "calculated_wavevectors": [{"at": "q = (1/2, 1/2, 0)", "percent_of_zone": 50.0, "modes_as_cm-1_and_gruneisen_parameter": [[78, 3.2], [80, 5.3], [94, 3.2], [101, 2.7], [108, 2.2], [112, 2.3], [130, 6.9], [180, 1.68], [192, 0.11], [192, 1.66], [197, 1.47], [208, 1.85], [217, 3.41], [231, 0.69], [258, 1.82], [266, 1.59], [288, 0.42], [303, 3.01], [318, 0.4], [335, 1.48], [367, 1.06], [378, 0.55], [433, 1.5], [436, 3.15], [447, 2.19], [465, 1.01], [471, 1.24], [482, 2.1], [706, 1.72], [742, 1.63]]}, {"at": "W", "percent_of_zone": 50.0, "modes_as_cm-1_and_gruneisen_parameter": [[96, 3.1], [96, 3.1], [96, 2.4], [96, 2.4], [103, 3.3], [104, 2.5], [118, 9.2], [118, 9.2], [199, 0.87], [199, 0.87], [210, 1.67], [224, 1.66], [252, 2.32], [252, 2.32], [256, 1.57], [256, 1.57], [292, 0.4], [303, 0.76], [334, 0.64], [341, 2.2], [358, 1.07], [358, 1.07], [422, 2.09], [422, 2.09], [451, 3.12], [477, 0.62], [477, 0.62], [479, 2.3], [709, 1.67], [723, 1.68]]}]}, "ground_state": {"method": "r²SCAN", "program": "dft", "energy_above_hull_meV_per_atom": 1, "magnetic_order": "none"}, "notes_on_the_results": {"notes": ["The wavevectors were chosen by the learned potentials PET-OMAD and PET-MAD, which give 10.0 and 9.6 × 10⁻⁶/K for the mean coefficient at 300 K, on structures that the potentials relaxed and DFT didn't. In our tests such a set typically missed a denser one's mean coefficient by 1%, and one time in ten by 4%.", "No mode at these wavevectors has a negative Grüneisen parameter.", "In DFT the crystal has no imaginary mode at the wavevectors that were calculated for these numbers, near the volume that zero-point motion gives it. It is stable throughout the zone in the learned potentials PET-OMAD, PET-MAD and PET-OMat, on structures that the potentials relaxed and DFT didn't.", "A separate calculation of its harmonic spectrum, by frozen waves, found no imaginary mode at its own wavevectors."]}, "run_times": {"this_property": ["The learned potential PET-OMAD, relaxation, and quasi-harmonic phonons in supercells (10-atom unit cell): 57 s on 4 vCPUs (AMD EPYC).", "The learned potential PET-MAD, relaxation, and quasi-harmonic phonons in supercells (10-atom unit cell): 64 s on 4 vCPUs (AMD EPYC).", "The learned potential PET-OMat, relaxation, and quasi-harmonic phonons in supercells (10-atom unit cell): 32 s on 4 vCPUs (AMD EPYC).", "r²SCAN single point, 8 runs (10 atoms, 6×6×6 k-mesh): 6 to 8 s each on 4 vCPUs (Intel Xeon), summing to 57 s.", "r²SCAN single point, 16 runs (40 atoms): from 13 s (32 k-points) to 22 s (36 k-points) on 16 vCPUs, summing to 4.7 min.", "Together these used 88 vCPU-minutes."]}}